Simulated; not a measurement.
{"series": "GaN with n Sr on cation sites and n Ti on cation sites, in a cell of 48 formula units, stress-free", "what_changes": "the number n", "about": "These values are gathered from the members' own records, and the series may have further members that aren't given here. A pair of members is compared in the methods that have both. The methods disagree on it if two put it in opposite orders, each by more than any stated margin, and it's otherwise too close to tell if one is within that margin. Signs are counted likewise. A percentage is null where the mean size is within the margin. Agreement between methods doesn't show that they're right.", "quantities": [{"quantity": "the rock salt phase's energy over the wurtzite phase's, in meV per formula unit", "methods_and_checks": ["DFT, from structures that the learned potential PET-MAD proposed. Each semilocal functional has its own relaxations, and any other method is a single point on those of r²SCAN+rVV10. Rock salt's cations are always quasi-random. The nearest checks against measurements follow, for r²SCAN+rVV10. The dopant's share past which rock salt is lower than wurtzite, against where it first appears in films: 33% off on 4 values (mark 25%). This missed our marks. It's 49% against 35 to 40% in AlScN, 37% against 58% in ZnMgO, and 19% against 30% in AlCrN."], "members": [{"member": "n = 0 (Ga48N48)", "r²SCAN+rVV10": 891.3, "r²SCAN": 947.1, "PBEsol": 860.5, "LDA": 880.6, "HSE06": 955.1, "RPA@r²SCAN": 882.7}, {"member": "n = 2 (Ga44Sr2Ti2N48)", "r²SCAN+rVV10": 782.0, "r²SCAN": 835.8, "PBEsol": 742.9, "LDA": 757.4, "HSE06": 848.9}, {"member": "n = 4 (Ga40Sr4Ti4N48)", "note": "No value, as the rock salt phase distorted past our own limit of 0.40 Å rms."}, {"member": "n = 6 (Ga36Sr6Ti6N48)", "note": "No value, as the rock salt phase distorted past our own limit of 0.40 Å rms."}, {"member": "n = 8 (Ga32Sr8Ti8N48)", "note": "No value, as the wurtzite phase had 1 of its 24 columns turn over."}, {"member": "n = 12 (Ga24Sr12Ti12N48)", "note": "No value, as the rock salt phase distorted past our own limit of 0.40 Å rms."}], "agreement": {"margin": 2.0, "all methods": {"on_each_member's_sign": {"agree": 2, "disagree": 0}, "on_each_pair's_order": {"agree": 1, "disagree": 0}}, "r²SCAN against r²SCAN+rVV10": {"on_each_member's_sign": {"agree": 2, "disagree": 0}, "on_each_pair's_order": {"agree": 1, "disagree": 0}, "mean_difference": 54.8, "mean_absolute_difference_as_percent_of_the_mean_size": 6.5, "mean_absolute_difference_in_changes_between_members_as_percent_of_their_mean_size": 1.8}, "PBEsol against r²SCAN+rVV10": {"on_each_member's_sign": {"agree": 2, "disagree": 0}, "on_each_pair's_order": {"agree": 1, "disagree": 0}, "mean_difference": -34.9, "mean_absolute_difference_as_percent_of_the_mean_size": 4.2, "mean_absolute_difference_in_changes_between_members_as_percent_of_their_mean_size": 7.6}, "LDA against r²SCAN+rVV10": {"on_each_member's_sign": {"agree": 2, "disagree": 0}, "on_each_pair's_order": {"agree": 1, "disagree": 0}, "mean_difference": -17.6, "mean_absolute_difference_as_percent_of_the_mean_size": 2.1, "mean_absolute_difference_in_changes_between_members_as_percent_of_their_mean_size": 12.7}, "HSE06 against r²SCAN+rVV10": {"on_each_member's_sign": {"agree": 2, "disagree": 0}, "on_each_pair's_order": {"agree": 1, "disagree": 0}, "mean_difference": 65.4, "mean_absolute_difference_as_percent_of_the_mean_size": 7.8, "mean_absolute_difference_in_changes_between_members_as_percent_of_their_mean_size": 2.8}}}, {"quantity": "the wurtzite phase's gap, in eV", "methods_and_checks": ["DFT, from structures that the learned potential PET-MAD proposed. Each semilocal functional has its own relaxations, and any other method is a single point on those of r²SCAN+rVV10. The gap counts a defect's level. The nearest checks against measurements follow. The HSE06 gap, against AlScN, AlBN, AlYN and ZnMgO films: 12% off on 13 values (mark 10%); the changes are 39% off; 7 of 8 go the right way. This missed our marks."], "members": [{"member": "n = 0 (Ga48N48)", "r²SCAN+rVV10": 2.37, "r²SCAN": 2.36, "PBEsol": 1.89, "LDA": 2.13, "HSE06": 3.26, "G₀W₀@r²SCAN": 3.6}, {"member": "n = 2 (Ga44Sr2Ti2N48)", "r²SCAN+rVV10": 2.06, "r²SCAN": 2.06, "PBEsol": 1.6, "LDA": 1.8, "HSE06": 3.0}, {"member": "n = 4 (Ga40Sr4Ti4N48)", "r²SCAN+rVV10": 1.86, "r²SCAN": 1.86, "PBEsol": 1.46, "LDA": 1.57, "HSE06": 2.78}, {"member": "n = 6 (Ga36Sr6Ti6N48)", "r²SCAN+rVV10": 1.39, "r²SCAN": 1.4, "PBEsol": 1.11, "LDA": 1.14, "HSE06": 2.27}, {"member": "n = 8 (Ga32Sr8Ti8N48)", "note": "No value, as the wurtzite phase had 1 of its 24 columns turn over."}, {"member": "n = 12 (Ga24Sr12Ti12N48)", "r²SCAN+rVV10": 1.68, "r²SCAN": 1.69, "PBEsol": 1.38, "LDA": 1.39, "HSE06": 2.5}], "agreement": {"margin": 0.03, "all methods": {"on_each_member's_sign": {"agree": 5, "disagree": 0}, "on_each_pair's_order": {"agree": 10, "disagree": 0}}, "r²SCAN against r²SCAN+rVV10": {"on_each_member's_sign": {"agree": 5, "disagree": 0}, "on_each_pair's_order": {"agree": 10, "disagree": 0}, "mean_difference": 0.002, "mean_absolute_difference_as_percent_of_the_mean_size": 0.3, "mean_absolute_difference_in_changes_between_members_as_percent_of_their_mean_size": 2.1}, "PBEsol against r²SCAN+rVV10": {"on_each_member's_sign": {"agree": 5, "disagree": 0}, "on_each_pair's_order": {"agree": 10, "disagree": 0}, "mean_difference": -0.384, "mean_absolute_difference_as_percent_of_the_mean_size": 20.5, "mean_absolute_difference_in_changes_between_members_as_percent_of_their_mean_size": 23.9}, "LDA against r²SCAN+rVV10": {"on_each_member's_sign": {"agree": 5, "disagree": 0}, "on_each_pair's_order": {"agree": 10, "disagree": 0}, "mean_difference": -0.266, "mean_absolute_difference_as_percent_of_the_mean_size": 14.2, "mean_absolute_difference_in_changes_between_members_as_percent_of_their_mean_size": 6.0}, "HSE06 against r²SCAN+rVV10": {"on_each_member's_sign": {"agree": 5, "disagree": 0}, "on_each_pair's_order": {"agree": 10, "disagree": 0}, "mean_difference": 0.89, "mean_absolute_difference_as_percent_of_the_mean_size": 47.5, "mean_absolute_difference_in_changes_between_members_as_percent_of_their_mean_size": 12.0}}}, {"quantity": "the barrier to uniform reversal by the layered hexagonal structure, in meV per formula unit", "methods_and_checks": ["DFT, from structures that the learned potential PET-MAD proposed. Each semilocal functional has its own relaxations, and any other method is a single point on those of r²SCAN+rVV10. A barrier is its top over the starting state, so it leaves out the larger climb from any lower structure on the way. Barriers have no measured values. The nearest checks against measurements follow, for r²SCAN+rVV10. The steepest slope of a uniform reversal's energy against its polarisation, in stress-free cells, against alloy films' coercive fields: 4.0 times as large on 9 values (mark 50%). This missed our marks. In clamped AlScN it's 6 times. Films switch by nuclei and moving walls. That slope's relative changes, against those of coercive fields: the changes are 39% off; 12 of 14 go the right way. This met our marks."], "members": [{"member": "n = 0 (Ga48N48)", "r²SCAN+rVV10": 490.2, "r²SCAN": 495.4, "PBEsol": 468.1, "LDA": 487.0, "HSE06": 489.7, "RPA@r²SCAN": 488.3}, {"member": "n = 2 (Ga44Sr2Ti2N48)", "r²SCAN+rVV10": 440.8, "r²SCAN": 447.2, "PBEsol": 415.0, "LDA": 430.1, "HSE06": 444.3}, {"member": "n = 4 (Ga40Sr4Ti4N48)", "r²SCAN+rVV10": 395.4, "r²SCAN": 402.7, "PBEsol": 364.6, "LDA": 376.5, "HSE06": 401.4}, {"member": "n = 6 (Ga36Sr6Ti6N48)", "r²SCAN+rVV10": 351.8, "r²SCAN": 359.0, "PBEsol": 325.0, "LDA": 333.8, "HSE06": 359.0}, {"member": "n = 8 (Ga32Sr8Ti8N48)", "note": "No value, as the wurtzite phase had 1 of its 24 columns turn over."}, {"member": "n = 12 (Ga24Sr12Ti12N48)", "note": "No value, as the reversed state had 1 of its 24 columns turn back."}], "agreement": {"margin": 2.0, "all methods": {"on_each_member's_sign": {"agree": 4, "disagree": 0}, "on_each_pair's_order": {"agree": 6, "disagree": 0}}, "r²SCAN against r²SCAN+rVV10": {"on_each_member's_sign": {"agree": 4, "disagree": 0}, "on_each_pair's_order": {"agree": 6, "disagree": 0}, "mean_difference": 6.52, "mean_absolute_difference_as_percent_of_the_mean_size": 1.6, "mean_absolute_difference_in_changes_between_members_as_percent_of_their_mean_size": 1.5}, "PBEsol against r²SCAN+rVV10": {"on_each_member's_sign": {"agree": 4, "disagree": 0}, "on_each_pair's_order": {"agree": 6, "disagree": 0}, "mean_difference": -26.4, "mean_absolute_difference_as_percent_of_the_mean_size": 6.3, "mean_absolute_difference_in_changes_between_members_as_percent_of_their_mean_size": 5.9}, "LDA against r²SCAN+rVV10": {"on_each_member's_sign": {"agree": 4, "disagree": 0}, "on_each_pair's_order": {"agree": 6, "disagree": 0}, "mean_difference": -12.7, "mean_absolute_difference_as_percent_of_the_mean_size": 3.0, "mean_absolute_difference_in_changes_between_members_as_percent_of_their_mean_size": 11.8}, "HSE06 against r²SCAN+rVV10": {"on_each_member's_sign": {"agree": 4, "disagree": 0}, "on_each_pair's_order": {"agree": 6, "disagree": 0}, "mean_difference": 4.05, "mean_absolute_difference_as_percent_of_the_mean_size": 1.0, "mean_absolute_difference_in_changes_between_members_as_percent_of_their_mean_size": 5.6}}}, {"quantity": "the barrier on the lowest free path found, in meV per formula unit", "methods_and_checks": ["DFT, from structures that the learned potential PET-MAD proposed. Each semilocal functional has its own relaxations, and any other method is a single point on those of r²SCAN+rVV10. A barrier is its top over the starting state, so it leaves out the larger climb from any lower structure on the way. On a free path the rows of atoms needn't reverse in step, so its barrier depends on the cell's size. The main method is r²SCAN+rVV10. The other methods have only the saddle that is highest in the main one. Barriers have no measured values. The nearest checks against measurements follow, for r²SCAN+rVV10. The steepest slope of a uniform reversal's energy against its polarisation, in stress-free cells, against alloy films' coercive fields: 4.0 times as large on 9 values (mark 50%). This missed our marks. In clamped AlScN it's 6 times. Films switch by nuclei and moving walls. That slope's relative changes, against those of coercive fields: the changes are 39% off; 12 of 14 go the right way. This met our marks."], "members": [{"member": "n = 0 (Ga48N48)", "r²SCAN+rVV10": 126.2, "r²SCAN": 120.0, "PBEsol": 118.5, "LDA": 126.6, "HSE06": 116.4}, {"member": "n = 2 (Ga44Sr2Ti2N48)", "r²SCAN+rVV10": 104.5, "r²SCAN": 98.9, "PBEsol": 97.5, "LDA": 104.1, "HSE06": 95.9}, {"member": "n = 4 (Ga40Sr4Ti4N48)", "note": "Its own record lists a doubt. ", "r²SCAN+rVV10": 87.9, "r²SCAN": 83.9, "PBEsol": 81.5, "LDA": 86.9, "HSE06": 81.3}, {"member": "n = 6 (Ga36Sr6Ti6N48)", "r²SCAN+rVV10": 80.0, "r²SCAN": 77.4, "PBEsol": 74.8, "LDA": 78.4, "HSE06": 76.4}, {"member": "n = 8 (Ga32Sr8Ti8N48)", "note": "No value, as the wurtzite phase had 1 of its 24 columns turn over."}, {"member": "n = 12 (Ga24Sr12Ti12N48)", "note": "No value, for a reason that its own record gives."}], "agreement": {"margin": 2.0, "all methods": {"on_each_member's_sign": {"agree": 4, "disagree": 0}, "on_each_pair's_order": {"agree": 6, "disagree": 0}}, "r²SCAN against r²SCAN+rVV10": {"on_each_member's_sign": {"agree": 4, "disagree": 0}, "on_each_pair's_order": {"agree": 6, "disagree": 0}, "mean_difference": -4.6, "mean_absolute_difference_as_percent_of_the_mean_size": 4.6, "mean_absolute_difference_in_changes_between_members_as_percent_of_their_mean_size": 8.0}, "PBEsol against r²SCAN+rVV10": {"on_each_member's_sign": {"agree": 4, "disagree": 0}, "on_each_pair's_order": {"agree": 6, "disagree": 0}, "mean_difference": -6.58, "mean_absolute_difference_as_percent_of_the_mean_size": 6.6, "mean_absolute_difference_in_changes_between_members_as_percent_of_their_mean_size": 5.2}, "LDA against r²SCAN+rVV10": {"on_each_member's_sign": {"agree": 4, "disagree": 0}, "on_each_pair's_order": {"agree": 6, "disagree": 0}, "mean_difference": -0.65, "mean_absolute_difference_as_percent_of_the_mean_size": 0.9, "mean_absolute_difference_in_changes_between_members_as_percent_of_their_mean_size": 4.3}, "HSE06 against r²SCAN+rVV10": {"on_each_member's_sign": {"agree": 4, "disagree": 0}, "on_each_pair's_order": {"agree": 6, "disagree": 0}, "mean_difference": -7.15, "mean_absolute_difference_as_percent_of_the_mean_size": 7.2, "mean_absolute_difference_in_changes_between_members_as_percent_of_their_mean_size": 13.3}}}, {"quantity": "the polarisation that reverses by the layered hexagonal structure, in μC/cm²", "methods_and_checks": ["DFT, from structures that the learned potential PET-MAD proposed. Each semilocal functional has its own relaxations, and any other method is a single point on those of r²SCAN+rVV10. The nearest checks against measurements follow, for r²SCAN+rVV10. The polarisation, against the remanent one of AlScN, AlBN, AlYN, AlGdN, GaScN and ZnMgO films: 7% off on 15 values (mark 10%); the changes are 37% off; 6 of 6 go the right way. This met our marks."], "members": [{"member": "n = 0 (Ga48N48)", "r²SCAN+rVV10": 134.2, "r²SCAN": 133.5, "PBEsol": 133.7, "LDA": 136.6}, {"member": "n = 2 (Ga44Sr2Ti2N48)", "r²SCAN+rVV10": 130.8, "r²SCAN": 130.2, "PBEsol": 130.5, "LDA": 133.2}, {"member": "n = 4 (Ga40Sr4Ti4N48)", "r²SCAN+rVV10": 126.9, "r²SCAN": 126.4, "PBEsol": 126.6, "LDA": 129.1}, {"member": "n = 6 (Ga36Sr6Ti6N48)", "r²SCAN+rVV10": 123.3, "r²SCAN": 122.8, "PBEsol": 123.1, "LDA": 125.4}, {"member": "n = 8 (Ga32Sr8Ti8N48)", "note": "No value, as the wurtzite phase had 1 of its 24 columns turn over."}, {"member": "n = 12 (Ga24Sr12Ti12N48)", "note": "No value, as the reversed state had 1 of its 24 columns turn back."}], "agreement": {"margin": 0.3, "all methods": {"on_each_member's_sign": {"agree": 4, "disagree": 0}, "on_each_pair's_order": {"agree": 6, "disagree": 0}}, "r²SCAN against r²SCAN+rVV10": {"on_each_member's_sign": {"agree": 4, "disagree": 0}, "on_each_pair's_order": {"agree": 6, "disagree": 0}, "mean_difference": -0.575, "mean_absolute_difference_as_percent_of_the_mean_size": 0.4, "mean_absolute_difference_in_changes_between_members_as_percent_of_their_mean_size": 1.9}, "PBEsol against r²SCAN+rVV10": {"on_each_member's_sign": {"agree": 4, "disagree": 0}, "on_each_pair's_order": {"agree": 6, "disagree": 0}, "mean_difference": -0.325, "mean_absolute_difference_as_percent_of_the_mean_size": 0.3, "mean_absolute_difference_in_changes_between_members_as_percent_of_their_mean_size": 2.5}, "LDA against r²SCAN+rVV10": {"on_each_member's_sign": {"agree": 4, "disagree": 0}, "on_each_pair's_order": {"agree": 6, "disagree": 0}, "mean_difference": 2.27, "mean_absolute_difference_as_percent_of_the_mean_size": 1.8, "mean_absolute_difference_in_changes_between_members_as_percent_of_their_mean_size": 3.0}}}]}